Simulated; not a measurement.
{"material": "amorphous SiO₂/largely crystalline HfO₂ with an oxide layer of 50% Ca and 50% Mg, at 10.9×10¹⁴ cations/cm²", "family": "thinner and thicker dipole layers between amorphous silica and largely crystalline hafnia", "design": {"dopant": "Ca", "codopant": "Mg", "share": 50, "cations": 12}, "added_cations_1e14_per_cm2": {"Ca": 5.44, "Mg": 5.44}, "method": "Learned potentials made this structure. NEP89 quenched the two films, and PET-MAD relaxed them, and then, with every mass set to 25 u, melted the middle of the stack at 5000 K, held it at 3200 K for 4.5 ps, cooled it to 1400 K in 9 ps and then to 100 K, and relaxed it. r²SCAN at 500 eV (PAW, Γ point, dipole correction) then relaxed it for up to 12 steps, towards 0.12 eV/Å. Atoms tagged 0 stayed where the potentials put them, and those tagged 2 moved as one body. The undoped stacks' and crystalline oxides' values were calculated beforehand in the DFT code, with the same PAW files. A threshold shift is the vacuum step of a blank, which is the same stack with a layer of HfO₂, less this stack's. The blank's layer has as many cations as this one. What HSE06 adds to the blank is taken from a blank with eight. No cell was tested for whether bonds still join the silica to the hafnia.", "check_against_measurements": "At this dose the method failed its check. With La, Al and Y, mean shifts from the blank were 0.37 V off, where predicting no shift gives 0.29, though the three came out in the measured order. From the stack with no layer, which wasn't the check's zero, they were 0.20 V off. The measured values were interpolated or scaled from other doses, and the other elements and quantities are unchecked at this one. No measured shift was compared for Ca. Measured with Mg alone, in other stacks: −0.2 V (Ritzenthaler et al., ICICDT 2015) and −0.5 V (Sato et al., VLSI Symposium 2008), both at unknown doses.", "limits": "There is no silicon channel, gate metal or fixed charge, and the layer was put at the interface by hand. The potentials have no explicit long-range electrostatics. PET-MAD's energies favour large dipoles more than r²SCAN's do, so it probably exaggerates differences between layers. The slab's free faces can set its gap. The melt's height is fixed by an assumed volume for each oxide, which the added thickness mostly repeats.", "note": "This is one small glass. Its step scatters from glass to glass by 0.6 to 1.2 V, depending on the layer, so only the mean of many is a prediction. A state's shares are as the DFT code divides it among the atoms, and another division would give other shares.", "zero_of_the_shifts": "The blank only adds HfO₂ to HfO₂, which should shift nothing, yet its vacuum step lies 0.41 ± 0.05 V from that of the stack with no layer, for an unknown cause. So the zero of these shifts is unsure by about that much, and those from the blank were mostly more negative than the measured ones.", "threshold_shift_of_all_cells_V": {"mean": -1.0, "standard_error": 0.08, "cells": 127, "mean_from_the_stack_with_no_layer": -0.579}, "r2SCAN": {"vacuum_step_hafnia_less_silica_eV": -1.351, "slab_gap_eV": 3.562, "highest_filled_state_shares": {"Si": 0.04, "O": 0.94, "Hf": 0.0, "Ca": 0.01, "Mg": 0.0}, "lowest_empty_state_shares": {"Si": 0.0, "O": 0.39, "Hf": 0.6, "Ca": 0.0, "Mg": 0.0}, "threshold_shift_V": -0.273, "largest_force_left_eV_per_angstrom": 0.09, "dopants": {"Ca": {"effective_coordination_number": 4.82, "oxygen_bond_angstrom": 2.34, "share_of_its_oxygens_on_Si": 0.59, "share_of_its_oxygens_on_Hf": 0.48}, "Mg": {"effective_coordination_number": 4.33, "oxygen_bond_angstrom": 2.024, "share_of_its_oxygens_on_Si": 0.58, "share_of_its_oxygens_on_Hf": 0.54}}, "Si_O_Si_bridges": 39, "oxygens_on_one_Si": 18, "O_O_bonds": 0}, "structure_from_the_learned_potentials": {"cell_angstrom": [10.5, 10.5, 29.0], "elements": "Si Si O O O O Si Si O Si Si Si O O Si O O O O O Si Si Si O Si Si O O Si Si O Si O O O O O Si Si O O O O O O O O O O O Si O Si O O O Si O O O Si O O O O O O O O Si Si O O O O O Hf Hf Hf O O O Hf O O O O O Hf O Hf O Hf O O O O Hf O O Hf O Hf Hf Hf O O Hf Hf O Hf O O O O O Hf O O O O O Hf Hf Hf O Hf O Hf O O O O O O Hf O O O O O Hf O Hf Ca Mg O Mg Mg O O O Mg O O Mg O O Ca Mg Ca Ca O O O Ca O Ca", "tags": "111011101000100000101010100111110001000011100110010010100101111001100101112111111212122221212121122212221112112222121112212121122211112222221121111111111111111111111111", "positions_angstrom": [[8.32, 6.623, 14.887], [8.131, 1.086, 9.056], [1.795, 5.633, 9.418], [2.651, 1.291, 7.077], [0.423, 1.659, 11.799], [6.85, 6.974, 12.231], [6.078, 10.021, 13.254], [8.625, 1.405, 5.967], [7.438, 9.528, 12.48], [2.862, 2.906, 7.007], [1.826, 6.92, 8.36], [10.411, 3.842, 5.918], [1.821, 6.222, 16.165], [6.499, 3.457, 7.241], [7.624, 4.631, 7.285], [4.256, 3.054, 6.086], [7.015, 5.874, 6.461], [8.949, 10.359, 5.545], [6.522, 0.217, 14.67], [7.37, 8.236, 5.419], [0.774, 0.871, 13.226], [3.783, 0.12, 7.114], [2.087, 4.001, 9.646], [3.461, 9.398, 6.083], [7.809, 8.046, 11.628], [7.291, 8.768, 8.625], [8.755, 1.414, 7.61], [6.704, 6.89, 15.158], [8.797, 4.119, 12.934], [7.502, 4.012, 10.191], [10.291, 3.893, 13.463], [2.584, 6.078, 14.671], [2.096, 7.242, 5.214], [6.136, 8.044, 7.735], [7.091, 1.838, 5.481], [8.375, 5.526, 13.715], [9.135, 4.276, 6.83], [0.604, 6.722, 5.701], [6.324, 7.329, 6.272], [3.176, 3.6, 8.466], [2.683, 3.753, 11.114], [9.408, 8.159, 11.884], [7.449, 2.383, 9.753], [7.843, 4.937, 8.848], [9.776, 2.42, 5.335], [7.532, 8.108, 10.031], [1.627, 8.302, 9.201], [1.421, 3.504, 6.5], [3.222, 7.095, 7.537], [8.712, 4.284, 11.287], [3.409, 7.758, 6.059], [8.639, 8.682, 7.666], [5.271, 7.68, 15.001], [4.869, 7.239, 5.55], [3.103, 9.134, 11.108], [10.0, 7.893, 5.436], [8.78, 8.806, 6.018], [1.611, 0.401, 9.765], [7.026, 10.352, 8.873], [6.073, 4.233, 10.87], [0.453, 1.455, 10.19], [2.423, 4.477, 14.376], [0.795, 2.933, 9.517], [5.224, 0.85, 6.89], [3.758, 9.966, 8.575], [1.877, 1.951, 13.724], [1.892, 6.953, 13.56], [0.204, 5.249, 5.081], [0.657, 6.54, 7.319], [2.602, 9.6, 9.684], [5.748, 2.313, 6.369], [9.505, 0.775, 9.878], [6.067, 4.047, 18.088], [3.675, 2.31, 19.66], [7.927, 2.506, 23.914], [6.271, 9.599, 20.279], [3.489, 2.526, 14.904], [4.987, 4.068, 19.712], [5.135, 7.865, 19.753], [2.112, 2.742, 16.489], [5.073, 0.387, 12.366], [2.677, 6.01, 23.908], [10.234, 7.826, 19.855], [10.369, 2.508, 23.857], [6.215, 2.389, 20.184], [7.929, 6.004, 23.909], [2.67, 9.509, 23.911], [10.322, 7.761, 21.9], [9.073, 7.758, 23.487], [6.595, 7.922, 18.407], [6.486, 9.505, 22.386], [6.251, 0.565, 18.053], [9.074, 0.755, 23.489], [9.107, 6.25, 19.536], [7.6, 4.252, 22.097], [5.811, 5.955, 20.164], [1.101, 9.451, 20.275], [3.821, 0.757, 23.487], [5.073, 0.756, 21.902], [7.602, 0.753, 22.101], [2.05, 2.581, 18.455], [5.073, 7.755, 21.9], [3.821, 7.758, 23.484], [3.823, 4.258, 23.488], [4.919, 0.691, 19.726], [4.707, 3.212, 13.514], [3.72, 0.253, 17.898], [1.237, 6.01, 22.381], [2.092, 6.076, 18.22], [8.995, 9.311, 20.07], [6.487, 6.004, 22.386], [7.601, 7.757, 22.099], [5.073, 4.256, 21.904], [10.324, 0.757, 21.901], [3.31, 4.605, 18.704], [10.37, 6.01, 23.854], [10.141, 4.443, 19.79], [0.877, 7.922, 18.083], [0.77, 2.638, 20.137], [2.351, 7.761, 22.092], [2.352, 0.76, 22.095], [3.761, 9.538, 20.104], [6.486, 2.503, 22.387], [4.96, 0.166, 16.251], [1.234, 9.51, 22.381], [8.575, 3.758, 18.935], [2.334, 9.469, 18.686], [10.365, 9.51, 23.856], [1.238, 2.509, 22.384], [2.676, 2.509, 23.912], [3.596, 0.42, 14.866], [1.364, 9.898, 12.968], [5.187, 2.193, 16.044], [3.458, 7.536, 18.592], [5.112, 9.505, 23.854], [9.074, 4.254, 23.484], [5.118, 2.505, 23.86], [5.119, 6.009, 23.86], [7.922, 9.506, 23.919], [2.352, 4.259, 22.097], [1.139, 6.085, 20.16], [7.381, 2.435, 18.068], [10.324, 4.255, 21.898], [7.74, 9.638, 18.597], [5.969, 5.129, 12.963], [1.55, 3.628, 12.714], [9.02, 6.02, 16.261], [3.385, 9.88, 12.96], [10.115, 7.747, 16.459], [8.192, 2.383, 16.292], [1.14, 0.688, 18.273], [5.14, 8.68, 13.678], [6.834, 2.229, 14.821], [4.208, 6.446, 14.8], [8.747, 1.023, 18.668], [10.266, 0.658, 19.89], [0.763, 4.374, 18.097], [7.579, 3.172, 13.353], [0.338, 4.248, 15.717], [9.279, 9.416, 13.437], [9.805, 0.741, 16.529], [7.461, 5.836, 18.07], [9.044, 9.195, 17.194], [9.192, 7.967, 14.696], [4.982, 8.628, 16.243], [1.135, 7.908, 11.767], [9.989, 0.62, 14.187], [4.804, 2.482, 11.423]]}, "structure_after_r2SCAN": {"cell_angstrom": [10.5, 10.5, 29.0], "elements": "Si Si O O O O Si Si O Si Si Si O O Si O O O O O Si Si Si O Si Si O O Si Si O Si O O O O O Si Si O O O O O O O O O O O Si O Si O O O Si O O O Si O O O O O O O O Si Si O O O O O Hf Hf Hf O O O Hf O O O O O Hf O Hf O Hf O O O O Hf O O Hf O Hf Hf Hf O O Hf Hf O Hf O O O O O Hf O O O O O Hf Hf Hf O Hf O Hf O O O O O O Hf O O O O O Hf O Hf Ca Mg O Mg Mg O O O Mg O O Mg O O Ca Mg Ca Ca O O O Ca O Ca", "tags": "111011101000100000101010100111110001000011100110010010100101111001100101112111111212122221212121122212221112112222121112212121122211112222221121111111111111111111111111", "positions_angstrom": [[8.435, 6.639, 14.825], [8.142, 1.077, 9.055], [1.798, 5.634, 9.416], [2.651, 1.291, 7.077], [0.429, 1.672, 11.768], [6.936, 6.972, 12.26], [6.139, 10.01, 13.172], [8.625, 1.405, 5.967], [7.507, 9.534, 12.406], [2.862, 2.906, 7.007], [1.826, 6.92, 8.36], [10.411, 3.842, 5.918], [2.01, 6.228, 16.081], [6.499, 3.457, 7.241], [7.624, 4.631, 7.285], [4.256, 3.054, 6.086], [7.015, 5.874, 6.461], [8.949, 10.359, 5.545], [6.587, 0.208, 14.585], [7.37, 8.236, 5.419], [0.836, 0.878, 13.166], [3.783, 0.12, 7.114], [2.09, 4.002, 9.634], [3.461, 9.398, 6.083], [7.866, 8.033, 11.596], [7.291, 8.768, 8.625], [8.755, 1.414, 7.61], [6.843, 6.958, 15.154], [8.865, 4.11, 12.889], [7.54, 4.012, 10.183], [10.366, 3.906, 13.412], [2.75, 6.073, 14.587], [2.096, 7.242, 5.214], [6.136, 8.044, 7.735], [7.091, 1.838, 5.481], [8.431, 5.49, 13.707], [9.135, 4.276, 6.83], [0.604, 6.722, 5.701], [6.324, 7.329, 6.272], [3.176, 3.6, 8.466], [2.722, 3.742, 11.079], [9.469, 8.149, 11.808], [7.475, 2.381, 9.753], [7.843, 4.937, 8.848], [9.776, 2.42, 5.335], [7.52, 8.081, 10.016], [1.618, 8.311, 9.181], [1.421, 3.504, 6.5], [3.222, 7.095, 7.537], [8.773, 4.305, 11.246], [3.409, 7.758, 6.059], [8.639, 8.682, 7.666], [5.382, 7.67, 14.934], [4.869, 7.239, 5.55], [3.138, 9.092, 11.074], [10.0, 7.893, 5.436], [8.78, 8.806, 6.018], [1.638, 0.403, 9.769], [7.026, 10.352, 8.873], [6.115, 4.236, 10.86], [0.467, 1.452, 10.166], [2.529, 4.484, 14.285], [0.803, 2.933, 9.497], [5.224, 0.85, 6.89], [3.758, 9.966, 8.575], [1.968, 1.94, 13.636], [2.101, 7.001, 13.492], [0.204, 5.249, 5.081], [0.657, 6.54, 7.319], [2.61, 9.591, 9.675], [5.748, 2.313, 6.369], [9.526, 0.759, 9.856], [6.159, 4.08, 17.968], [3.796, 2.34, 19.551], [8.044, 2.54, 23.802], [6.398, 9.64, 20.168], [3.568, 2.516, 14.826], [5.1, 4.097, 19.599], [5.265, 7.898, 19.64], [2.168, 2.757, 16.394], [5.118, 0.359, 12.287], [2.794, 6.045, 23.795], [10.352, 7.852, 19.748], [10.486, 2.543, 23.744], [6.331, 2.423, 20.069], [8.046, 6.039, 23.797], [2.788, 9.544, 23.799], [10.44, 7.796, 21.788], [9.191, 7.792, 23.374], [6.714, 7.964, 18.293], [6.604, 9.54, 22.274], [6.357, 0.59, 17.934], [9.192, 0.789, 23.376], [9.22, 6.284, 19.438], [7.717, 4.287, 21.985], [5.939, 5.987, 20.05], [1.222, 9.474, 20.174], [3.938, 0.791, 23.374], [5.19, 0.79, 21.79], [7.719, 0.788, 21.988], [2.162, 2.619, 18.365], [5.19, 7.789, 21.788], [3.938, 7.793, 23.371], [3.94, 4.292, 23.376], [5.037, 0.72, 19.616], [4.79, 3.179, 13.441], [3.827, 0.274, 17.811], [1.354, 6.045, 22.268], [2.216, 6.1, 18.127], [9.114, 9.332, 19.944], [6.604, 6.039, 22.273], [7.718, 7.791, 21.986], [5.19, 4.29, 21.791], [10.441, 0.791, 21.789], [3.424, 4.624, 18.597], [10.487, 6.044, 23.742], [10.245, 4.481, 19.679], [0.995, 7.949, 17.967], [0.884, 2.675, 20.032], [2.468, 7.796, 21.98], [2.469, 0.794, 21.983], [3.881, 9.574, 20.015], [6.603, 2.537, 22.274], [5.042, 0.154, 16.16], [1.352, 9.545, 22.269], [8.69, 3.804, 18.799], [2.456, 9.486, 18.601], [10.482, 9.545, 23.744], [1.355, 2.544, 22.271], [2.793, 2.544, 23.8], [3.668, 0.404, 14.791], [1.397, 9.899, 12.881], [5.246, 2.185, 15.974], [3.571, 7.552, 18.534], [5.229, 9.54, 23.742], [9.191, 4.289, 23.372], [5.235, 2.54, 23.748], [5.237, 6.044, 23.748], [8.039, 9.54, 23.807], [2.469, 4.293, 21.985], [1.253, 6.118, 20.057], [7.479, 2.47, 17.961], [10.441, 4.29, 21.786], [7.857, 9.686, 18.482], [6.021, 5.112, 12.929], [1.62, 3.634, 12.673], [9.16, 6.061, 16.198], [3.432, 9.83, 12.911], [10.22, 7.809, 16.368], [8.266, 2.4, 16.183], [1.251, 0.716, 18.184], [5.229, 8.664, 13.613], [6.886, 2.225, 14.729], [4.389, 6.378, 14.709], [8.848, 1.071, 18.582], [10.384, 0.682, 19.779], [0.872, 4.414, 17.997], [7.652, 3.146, 13.267], [0.451, 4.31, 15.642], [9.366, 9.44, 13.351], [9.946, 0.82, 16.454], [7.564, 5.868, 17.975], [9.152, 9.264, 17.07], [9.325, 7.962, 14.585], [5.013, 8.613, 16.163], [1.185, 7.862, 11.723], [10.068, 0.633, 14.146], [4.85, 2.469, 11.357]]}, "run_times": ["melt and quench of 2 cells with the learned potential PET-MAD, 64 runs (168 atoms): 3,122 to 6,261 s each on 4 vCPUs (AMD EPYC, Intel Xeon).", "r²SCAN relaxation, 127 runs (168 atoms): 114 to 1,164 s each on 16 vCPUs (AMD EPYC, Intel Xeon).", "HSE06 single point, 4 runs (168 atoms): 612 to 856 s each on 16 vCPUs (AMD EPYC, Intel Xeon)."]}